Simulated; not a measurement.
{"formula": "Sr2CaTaO6", "space_group": "P2_1/c", "property": "plasma frequency and Fermi velocity", "method": {"name": "r²SCAN", "program": "The DFT code and BoltzTraP2 26.3.1", "known_error": "In our tests on 28 metals, its plasma frequencies missed the measured ones by 13% in the median and were mostly too high, most of all in the magnets Fe and FeSn, at 1.7 and 2.6 times the measured."}, "notes": ["BoltzTraP2 interpolated the bands from 534 irreducible k-points. The sums over the Fermi surface are at 300 K, without spin–orbit coupling. The plasma frequency is Drude's, unscreened. All electrons are taken to have one mean free path λ, which isn't calculated. Correlations that make electrons heavier are left out.", "These are the figures of the magnetic order that is given, and can change much with that order.", "The remaining notes are on the crystal's structure and ground state.", "r²SCAN can give a metal moments that are too large, or that the real one lacks, and can choose the wrong order."], "caution": "The crystal's structure or ground state is in some doubt; see the notes after the results.", "values": {"plasma_frequency_eV": 0.58, "rms_fermi_velocity_1e5_m_per_s": 0.73, "resistivity_times_mean_free_path_1e-16_ohm_m2": 112, "lowest_plasma_frequency_eV": 0.51, "highest_plasma_frequency_eV": 0.64, "resistivity_times_mean_free_path_along_best_axis_1e-16_ohm_m2": 98.4, "resistivity_times_mean_free_path_along_worst_axis_1e-16_ohm_m2": 143, "spin_polarisation_of_current_percent": -100}, "structure": {"cell": {"a": 5.807, "b": 5.98, "c": 10.072, "beta": 124.85}, "sites": [["Sr", "4e", 0.2315, 0.0479, 0.7459], ["Ca", "2a", 0, 0, 0], ["Ta", "2d", 0.5, 0, 0.5], ["O", "4e", 0.1834, 0.1902, 0.4568], ["O", "4e", 0.2594, 0.7308, 0.4461], ["O", "4e", 0.3623, 0.0336, 0.2696]], "relaxed_in": "r²SCAN", "starting_structure": "a calculated one from the Alexandria database"}, "ground_state": {"method": "r²SCAN", "program": "dft", "energy_above_hull_meV_per_atom": 89, "magnetic_order": "ferromagnetic", "kind_of_order_is_decided_in_this_method": false}, "notes_on_the_results": {"notes": ["The plasma frequency is 0.64 eV along b, 0.60 at 8° from c and 0.51 at 8° from the normal to the bc plane, with a root mean square of 0.58.", "The resistivity times λ is 98.4 × 10⁻¹⁶ Ω m² along b, 104 at 8° from c and 143 at 8° from the normal to the bc plane, with a harmonic mean of 112.", "The mean plasma frequency is 0.00 eV for the majority spin and 0.58 eV for the minority spin, which add in squares. In these sums the two spins have 0.00 and 0.35 states per eV and atom. With one relaxation time, the current's spin polarisation is 100%, in favour of the minority spin.", "The remaining notes are on the crystal's structure and ground state.", "The magnetic order is undecided, since the lowest states are too close to rank with confidence.", "The crystal's carriers and moments are those of holes in its anions' p bands. A functional without exact exchange spreads such holes too far, and so can a hybrid on the same symmetric structure. A real crystal would probably trap them, on single anions or in bonds between two, and not be a magnetic metal."]}, "run_times": {"this_property": ["r²SCAN single point with band energies, 5 runs (20 atoms, 336 k-points, spin-polarised): from 51 s (bands at 78 k-points) to 79 s (bands at 320 k-points) on 16 vCPUs (AMD EPYC), summing to 5.3 min.", "BoltzTraP2, band interpolation and Boltzmann transport, 3 runs (20 atoms): from 4 s (19 bands, 78 irreducible k-points) to 6 s (20 bands, 534 irreducible k-points) on 4 vCPUs (AMD EPYC), summing to 16 s.", "Together these used 86 vCPU-minutes."]}}